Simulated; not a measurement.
{"formula": "Y3Ir2Ga7", "space_group": "Cmmm", "property": "optical response and colour of a metal", "method": {"name": "r²SCAN", "program": "our DFT code", "known_error": "In our tests on 21 metals, its reflectance near 633 nm missed the measured one by 4 percentage points in the median, but by 19 to 28 in copper, TiN and AuAl₂, and in an earlier test by 38 in VN."}, "notes": ["The spectrum is that of independent particles, without local fields or spin–orbit coupling. The free electrons' damping isn't calculated, but taken as 0.1 eV. The transitions between bands are smeared by 0.1 eV, and their lifetimes, which would smooth peaks and dips, are left out.", "A reflectance is a flat surface's at normal incidence, and the colour is that of its mirror reflection in daylight. They and ε are means over polarisations. The film is free-standing and has that mean ε, and the sunlight is AM1.5G. The sphere is far smaller than the wavelength, and a value for a range is a mean over photon energy.", "The lowest plasmon is taken as the first energy at which ε₁ rises through zero with an ε₂ under 2, or under 5 if that zero is sharp. The strongest peak of energy loss can lie far higher. Over 8 eV ε₁ often grazes zero, so the plasmon can be many eV wide, and another zero could have counted. Its energy hasn't been tested against measurement."], "structure": {"cell": {"a": 4.184, "b": 26.348, "c": 4.206}, "sites": [["Y", "2a", 0, 0, 0], ["Y", "4j", 0, 0.3192, 0.5], ["Ir", "4i", 0, 0.1308, 0], ["Ga", "2c", 0.5, 0, 0.5], ["Ga", "4i", 0, 0.2237, 0], ["Ga", "4i", 0, 0.4178, 0], ["Ga", "4j", 0, 0.0824, 0.5]], "relaxed_in": "r²SCAN", "starting_structure": "a calculated one from the Alexandria database"}, "values": {"unscreened_plasma_energy_of_free_electrons_eV": 4.35, "least_unscreened_plasma_energy_over_polarisations_eV": 2.14, "polarisation_of_plasmon_and_onset": "along a", "lowest_plasmon_eV": 14.61, "interband_onset_eV": null, "reflectance_percent": {"450 nm": 50, "550 nm": 59, "633 nm": 59, "650 nm": 59}, "permittivity_at_633_nm": {"ε1": -4.6, "ε2": 21}, "interband_ε2": {"0.5 eV": 45, "0.75 eV": 35, "1 eV": 30, "1.25 eV": 29, "1.5 eV": 24, "2 eV": 21, "3 eV": 8.2, "5 eV": 9.5}, "plasmonic_quality_−ε1/ε2_at_633_nm": 0.21, "colour_CIELAB": {"L*": 81, "a*": -2, "b*": 9, "C*": 9}, "sunlight_absorbed_by_an_opaque_piece_percent": 40, "daylight_through_a_10_nm_film_percent": 25, "width_of_hyperbolic_range_eV": 0.0, "absorption_of_a_small_sphere_in_water_um2_per_um3": {"400 to 700 nm": 21, "700 to 1350 nm": 5.6}, "mean_interband_ε2_from_800_to_2500_nm": 31}, "ground_state": {"method": "r²SCAN", "program": "our DFT code", "energy_above_hull_meV_per_atom": 47, "magnetic_order": "none"}, "repeats": [{"of": "a metal's optical spectrum", "report": ["Where the record gives no value, any figure that this repeat has for it isn't a value either.", "Optical spectrum by independent particles, in VASP with r²SCAN, on the structure that r²SCAN relaxed in our DFT code, without local fields or spin–orbit coupling. It takes from our DFT code what the highest bands add to ε₁. The free electrons' damping isn't calculated, but taken as 0.1 eV. VASP smears the transitions by 0.25 eV, against 0.1 in our DFT code, so more of the lowest ones' absorption can show at 0.5 eV.", "The free electrons' plasma energy is 4.21 eV (5.0 along a, 2.1 along b and 4.9 along c). The plasmon is given for light polarised along a, where the crystal conducts best. That polarisation's ε₁ first rises through zero at 3.19 eV, but with an ε₂ of 8.7 that is too damped to count as a plasmon. The lowest zero that is sharp, or has little loss, is the plasmon at 14.61 eV.", "The transitions between bands give a mean ε₂ of 58 at 0.5 eV, 31 at 1 eV, 20 at 2 eV, 8.7 at 3 eV and 9.3 at 5 eV. For light polarised along a, their ε₂ is already over 1 at 0.3 eV, the lowest energy that is looked at, so no onset is given. A clear window, in which it stays under 1 just above the plasmon, is looked for only where the plasmon lies under 5 eV.", "At 633 nm (1.96 eV) the mean ε is −5.0 + 21i, so that −ε₁/ε₂ is 0.24, and a flat surface reflects 59%, as a mean over polarisations. By axis it reflects 58% along a, 61% along b and 59% along c, a contrast of 3 points.", "It reflects 49% at 450 nm, 57% at 550 nm and 59% at 650 nm. In daylight that is a lightness L* of 80, with a* = −1 (red is positive and green negative) and b* = 8 (yellow is positive and blue negative), for a chroma of 8.", "An opaque piece absorbs 40% of sunlight (AM1.5G), and a free film 10 nm thick, with its ε averaged over directions, would pass 26% of daylight.", "A sphere of it in water, far smaller than the wavelength, has a cross-section for absorption, in μm² for each μm³, of 21 from 400 to 700 nm and 5.5 from 700 to 1350 nm, as means over photon energy. It has no strong, clear peak between 0.5 and 5 eV, but rises to 52 by 5 eV. The sphere's plasmon needs ε₁ near −3.5 and a small ε₂.", "From 800 to 2500 nm the transitions between bands give a mean ε₂ of 33. Within that range their ε₂ is 58 at 0.5 eV, 37 at 0.75 eV, 31 at 1 eV, 27 at 1.25 eV and 26 at 1.5 eV.", "From 3.82 eV to 5.32 eV, ε₁ is negative for one polarisation and positive for another, and that is the widest of several such stretches. But to count as hyperbolic it has to be larger in size than ε₂ in both, and no such range is 0.05 eV wide. Within that stretch it comes nearest at 4.08 eV, where ε is 1.3 + 9.9i along a, −1.1 + 10i along b and 2.5 + 9.4i along c.", "These values are from the mean of the spectra on several k-meshes, whose plasma energies are 4.1, 4.2 and 4.3 eV."]}], "notes_on_the_results": {"notes": ["The free electrons' plasma energy is 4.35 eV (5.2 along a, 2.1 along b and 5.1 along c). The plasmon is given for light polarised along a, where the crystal conducts best. That polarisation's ε₁ first rises through zero at 3.06 eV, but with an ε₂ of 8.1 that is too damped to count as a plasmon. The lowest zero that is sharp, or has little loss, is the plasmon at 14.61 eV.", "Up to 8 eV, the mean ε₂ of the transitions between bands has a local peak of 10 at 3.8 eV. For light polarised along a, the ε₂ of the transitions between bands is already over 1 at 0.3 eV, the lowest energy that is looked at, so no onset is given. A clear window, in which it stays under 1 just above the plasmon, is looked for only where the plasmon lies under 5 eV.", "At 633 nm, depending on the polarisation, it reflects 56% along a, 61% along b and 61% along c, a contrast of 4 points by the unrounded values.", "Between 0.5 and 5 eV, a small sphere of it in water absorbs with its most prominent peak at 2.92 eV, where its cross-section for each volume is 35 μm² per μm³ and ε is −1.9 + 8.3i for the polarisation that absorbs most. By 5 eV that cross-section has risen further, to 51. The sphere's plasmon needs ε₁ near −3.5 and a small ε₂.", "From 3.82 eV to 5.37 eV, ε₁ is negative for one polarisation and positive for another, and that is the widest of several such stretches. But to count as hyperbolic it has to be larger in size than ε₂ in both, and no such range is 0.05 eV wide. Within that stretch it comes nearest at 4.00 eV, where ε is 1.5 + 9.5i along a, −1.6 + 10i along b and 2.8 + 8.8i along c."]}, "run_times": {"this_property": ["Our DFT code, r²SCAN single point with independent-particle optics (12 atoms, 432 k-points, 176 bands, k·p interpolation between the k-points): 62 s on 16 vCPUs (AMD EPYC)."]}}